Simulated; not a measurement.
{"material": "amorphous Zn₆₅Ga₂₀Ge₁₅ oxide", "nominal_atomic_percent": {"Ga": 8.89, "Ge": 6.67, "O": 55.56, "Zn": 28.89}, "how_its_cells_were_made": "The learned potential PET-MAD-S 1.6 cooled 6 melts of about 99 atoms (starting temperature 2800 to 3300 K) at 63 to 72 K/ps, with its pressure corrected to DFT's, to 45% of their starting temperature, and then to 300 K in a few ps. VASP, in r²SCAN+rVV10 without spin, then relaxed each glass's atoms and volume at 0 K. Springs kept the hot anions from pairing. So fast a quench leaves more disorder than a real glass has, and the composition may really crystallise or unmix.", "cell": "Number 5 of 6. One cell's values scatter about the glass's.", "atoms_in_the_cell": {"Ga": 8, "Ge": 7, "O": 54, "Zn": 28}, "structure": {"method": "A learned potential's quench, last relaxed in r²SCAN+rVV10 by our DFT code.", "cubic_cell_side_angstrom": 10.535, "positions_angstrom": {"Ga": [[3.72, 10.44, 2.26], [9.0, 5.03, 9.34], [6.56, 9.89, 1.55], [7.57, 1.22, 8.62], [0.46, 0.23, 1.26], [4.77, 0.55, 9.84], [7.87, 6.6, 3.7], [2.22, 5.54, 7.73]], "Ge": [[10.53, 2.43, 9.11], [1.24, 8.18, 6.29], [7.0, 3.29, 0.43], [1.73, 5.89, 0.13], [5.96, 6.97, 6.95], [8.91, 9.22, 3.45], [4.42, 2.33, 4.27]], "O": [[4.08, 2.63, 5.99], [5.99, 0.02, 8.59], [1.7, 4.76, 6.15], [3.56, 10.48, 6.84], [7.34, 1.66, 10.42], [6.39, 5.53, 3.55], [10.06, 3.7, 10.25], [0.26, 0.97, 10.02], [7.81, 10.48, 2.76], [2.52, 7.33, 7.22], [1.44, 1.6, 4.91], [3.02, 7.03, 10.31], [5.53, 6.36, 0.86], [4.08, 2.05, 9.06], [5.26, 7.62, 8.45], [5.09, 0.42, 1.09], [8.56, 7.61, 2.31], [8.82, 5.37, 4.69], [3.41, 3.27, 3.23], [6.58, 10.48, 5.68], [2.93, 8.79, 1.92], [5.71, 5.31, 6.45], [1.44, 2.48, 8.1], [10.31, 1.6, 2.37], [9.18, 2.1, 8.06], [5.3, 3.45, 0.89], [7.23, 4.46, 9.68], [0.95, 6.57, 1.58], [5.43, 8.96, 2.74], [3.73, 6.04, 3.16], [8.91, 6.64, 10.16], [7.83, 8.23, 4.6], [2.21, 0.83, 1.69], [9.1, 4.83, 7.53], [7.17, 8.85, 0.23], [0.6, 4.1, 3.23], [0.03, 7.08, 5.7], [9.44, 10.17, 4.89], [7.59, 7.6, 7.24], [0.83, 9.53, 7.31], [6.09, 2.55, 3.86], [10.48, 9.32, 2.57], [1.99, 8.74, 4.79], [0.96, 5.68, 9.1], [5.06, 7.73, 5.64], [3.3, 9.96, 9.44], [0.41, 9.13, 0.07], [8.0, 3.77, 1.83], [4.05, 0.59, 3.97], [2.44, 4.41, 0.78], [3.8, 4.82, 8.54], [8.5, 10.07, 8.21], [8.62, 2.54, 4.92], [6.61, 2.39, 7.39]], "Zn": [[2.24, 4.93, 2.77], [5.3, 0.88, 6.83], [2.54, 0.89, 8.27], [5.13, 4.84, 2.17], [1.47, 8.15, 3.01], [4.8, 5.96, 4.74], [3.68, 3.46, 10.23], [10.3, 9.84, 8.89], [7.62, 3.87, 3.81], [2.02, 2.89, 6.21], [4.38, 7.49, 1.96], [3.72, 8.79, 7.84], [8.27, 9.59, 6.34], [10.11, 1.4, 4.41], [7.3, 6.93, 0.59], [0.24, 5.11, 4.88], [4.69, 6.17, 9.68], [7.05, 8.86, 8.88], [2.53, 0.03, 5.22], [2.31, 8.81, 0.03], [8.3, 3.28, 6.7], [8.95, 6.41, 6.5], [1.69, 2.26, 2.97], [9.91, 3.41, 1.76], [5.84, 9.12, 4.57], [9.96, 7.67, 0.89], [7.34, 1.14, 4.37], [5.11, 3.66, 7.52]]}}, "density": {"method": "The volume that VASP's r²SCAN+rVV10 gave after the learned potential's quench.", "known_error": "It was 4% from the measured density (root mean square) in 45 oxide glasses and dense films.", "g_per_cm3": 5.34}, "thermal_conductivity": {"method": "Calculated by the harmonic theory of Allen and Feldman, in r²SCAN+rVV10 without spin, by our plane-wave PAW DFT code. That relaxed the cell's atoms again at its volume, to 0.003 eV/Å, and found its force constants by perturbation theory, at 500 eV and Γ. They were interpolated to 4×4×4 wavevectors, with the long-ranged forces of the Born charges. A mode's diffusivity sums its couplings to the others by the heat flux, and we gave that sum's delta function a Gaussian's standard deviation of 1 meV, which is four spacings of the lower half of the modes. The modes have Bose–Einstein statistics, and the structure is frozen at every temperature. Anharmonicity, the long free paths of sound waves, any electrons' heat and a film's interfaces are left out.", "known_error": "It usually reads low, and it failed its check on films. For about 55 bulk oxide glasses at room temperature, it gave a median 0.8 of the measured value, and 0.65 to 1.1 for eight in ten. About a quarter of those were measured as diffusivities, which we multiplied by our own heat capacities. For 19 oxide and nitride films the median was 0.8 too, but that range was 0.5 to 1.6, and it predicted the changes between one laboratory's films no better than assuming none. In–Zn and In–Ga–Zn oxides read 0.45 to 0.75, and no oxide of Hf or Zr could be checked. Other temperatures are nearly unchecked, and the cold values can be much lower still, as Si₃N₄'s was at 100 K.", "at_300_k_w_per_m_k": 0.776, "along_x_y_and_z_at_300_k_w_per_m_k": [0.763, 0.796, 0.77], "by_temperature_w_per_m_k": {"100 K": 0.473, "150 K": 0.602, "200 K": 0.684, "250 K": 0.739, "300 K": 0.776, "400 K": 0.822, "500 K": 0.847, "600 K": 0.862}}, "dielectric_response": {"method": "Perturbation theory in r²SCAN+rVV10 by our DFT code, on a shifted 2×2×2 mesh, with the ions' part from the harmonic modes at Γ. One soft mode can dominate that part in a cell.", "known_error": "These weren't themselves checked against measurements. In 356 oxide cells both constants were a median 2% above those of a method in VASP, whose static constant erred by about 25% against measured oxides. That one was 1.6 to 1.8 times too high for five of nine films with much La or Zr, and only 0.4 to 0.6 of the four highest measured constants, those of Nb₂O₅, SrTa₂O₆, LaLuO₃ and a bismuth borate.", "electronic_dielectric_constant": 3.77, "static_dielectric_constant": 11.4, "mean_born_charges_e": {"Ga": 2.88, "Ge": 3.22, "O": -1.95, "Zn": 2.13}}, "run_times": ["r²SCAN+rVV10 relaxation, perturbation theory with a field and Allen–Feldman sums in our DFT code (97 atoms): 621 s on 16 vCPUs (AMD EPYC)."]}